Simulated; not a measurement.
{"formula": "ScFeGe", "space_group": "P-62m", "property": "shifts of the vibrations at Γ with pressure", "method": {"name": "harmonic modes at Γ, from force constants by displacements in r²SCAN, in cells with 2% less and more volume, with the shape and atoms relaxed, in the same magnetic order", "program": "The DFT code, with our own scripts for the modes and their slopes", "known_error": "In our only test on a metal, Sb, the slope was nearly twice the measured one, while in 14 insulators without moments, half of 62 measured slopes, all under 10 cm⁻¹ per GPa, were met within 0.4."}, "notes": ["A Grüneisen parameter is −d ln ν/d ln V, and a slope is that times the frequency over the bulk modulus, both at zero pressure and 0 K.", "In our tests, two codes' Grüneisen parameters differed by up to 0.15 for lines above 170 cm⁻¹, and mostly by up to 0.4 for those from 90 to 150, and none under 90 was compared. For a line near 90 cm⁻¹ that pressure softens fast, they were −5.9 and −4.4.", "In our tests on 20 non-magnetic metals in r²SCAN, 1.5 times the k-points along each axis changed the highest line's Grüneisen parameter by 3% or less in 18, and by 10 and 14% in the other two.", "The magnetic order lowers the symmetry, and so splits some lines. Their means are given.", "The k-points can move a metal's low modes far: in our tests a denser mesh raised one by half in one metal, and made a large imaginary one real in another.", "The remaining notes are on the crystal's structure and ground state.", "r²SCAN puts the magnetic metals Cr, Fe and Co too low in energy beside many of their compounds, so one that has been made can seem unstable, most of all where that element is among its competing phases.", "r²SCAN can give a metal moments that are too large, or that the real one lacks, and can choose the wrong order."], "caution": "Some of these results are doubtful; see the notes after them.", "structure": {"cell": {"a": 6.511, "c": 4.009}, "sites": [["Sc", "3f", 0.4222, 0, 0], ["Fe", "3g", 0.7787, 0, 0.5], ["Ge", "1a", 0, 0, 0], ["Ge", "2d", "1/3", "2/3", 0.5]], "relaxed_in": "r²SCAN", "starting_structure": "a calculated one from the Materials Project"}, "values": {"highest_mode_slope_cm-1_per_GPa": 3.4, "highest_mode_gruneisen_parameter": 1.28, "least_gruneisen_parameter_of_modes_from_50_cm-1": 1.0, "modes": [{"frequency_cm-1": 115, "symmetry": "A2″", "allowed_in": "infrared", "gruneisen_parameter": 1.2, "slope_cm-1_per_GPa": 1.3, "kinetic_energy_and_motion": "Ge 50%, Fe 31%, Sc 20%"}, {"frequency_cm-1": 123, "symmetry": "E′", "allowed_in": "Raman and infrared", "gruneisen_parameter": 1.7, "slope_cm-1_per_GPa": 1.9, "kinetic_energy_and_motion": "Ge 70%, Sc 28%"}, {"frequency_cm-1": 149, "symmetry": "A2′", "allowed_in": "neither Raman nor infrared", "gruneisen_parameter": 1.3, "slope_cm-1_per_GPa": 1.7, "kinetic_energy_and_motion": "Fe 98%"}, {"frequency_cm-1": 161, "symmetry": "E′", "allowed_in": "Raman and infrared", "gruneisen_parameter": 1.0, "slope_cm-1_per_GPa": 1.5, "kinetic_energy_and_motion": "Ge 51%, Fe 45%"}, {"frequency_cm-1": 176, "symmetry": "E″", "allowed_in": "Raman", "gruneisen_parameter": 1.54, "slope_cm-1_per_GPa": 2.5, "kinetic_energy_and_motion": "Fe 99%; stretches Fe–Ge"}, {"frequency_cm-1": 186, "symmetry": "A1″", "allowed_in": "neither Raman nor infrared", "gruneisen_parameter": 1.53, "slope_cm-1_per_GPa": 2.6, "kinetic_energy_and_motion": "Ge 100%"}, {"frequency_cm-1": 191, "symmetry": "E′", "allowed_in": "Raman and infrared", "gruneisen_parameter": 1.72, "slope_cm-1_per_GPa": 3.0, "kinetic_energy_and_motion": "Fe 46%, Ge 39%, Sc 15%; stretches Fe–Ge"}, {"frequency_cm-1": 191, "symmetry": "A1′", "allowed_in": "Raman", "gruneisen_parameter": 1.27, "slope_cm-1_per_GPa": 2.2, "kinetic_energy_and_motion": "Sc 99%"}, {"frequency_cm-1": 197, "symmetry": "E″", "allowed_in": "Raman", "gruneisen_parameter": 1.98, "slope_cm-1_per_GPa": 3.5, "kinetic_energy_and_motion": "Sc 99%"}, {"frequency_cm-1": 223, "symmetry": "E′", "allowed_in": "Raman and infrared", "gruneisen_parameter": 1.68, "slope_cm-1_per_GPa": 3.4, "kinetic_energy_and_motion": "Fe 36%, Sc 35%, Ge 29%; stretches Fe–Ge"}, {"frequency_cm-1": 239, "symmetry": "E′", "allowed_in": "Raman and infrared", "gruneisen_parameter": 1.69, "slope_cm-1_per_GPa": 3.7, "kinetic_energy_and_motion": "Ge 40%, Fe 35%, Sc 25%; stretches Fe–Ge"}, {"frequency_cm-1": 257, "symmetry": "A2″", "allowed_in": "infrared", "gruneisen_parameter": 1.81, "slope_cm-1_per_GPa": 4.2, "kinetic_energy_and_motion": "Sc 54%, Ge 46%"}, {"frequency_cm-1": 257, "symmetry": "E′", "allowed_in": "Raman and infrared", "gruneisen_parameter": 1.64, "slope_cm-1_per_GPa": 3.8, "kinetic_energy_and_motion": "Sc 67%, Ge 29%"}, {"frequency_cm-1": 260, "symmetry": "A1′", "allowed_in": "Raman", "gruneisen_parameter": 1.21, "slope_cm-1_per_GPa": 2.9, "kinetic_energy_and_motion": "Fe 99%; stretches Fe–Ge"}, {"frequency_cm-1": 273, "symmetry": "A2′", "allowed_in": "neither Raman nor infrared", "gruneisen_parameter": 1.37, "slope_cm-1_per_GPa": 3.4, "kinetic_energy_and_motion": "Sc 98%"}, {"frequency_cm-1": 295, "symmetry": "A2″", "allowed_in": "infrared", "gruneisen_parameter": 1.28, "slope_cm-1_per_GPa": 3.4, "kinetic_energy_and_motion": "Ge 62%, Fe 37%; stretches Fe–Ge"}], "bulk_modulus_GPa": 110, "percent_change_of_axes_for_1_percent_of_volume": {"a": 0.35, "c": 0.29}}, "ground_state": {"method": "r²SCAN", "program": "dft", "energy_above_hull_meV_per_atom": 23, "magnetic_order": "antiferromagnetic"}, "notes_on_the_results": {"notes": ["If it's really a metal, free electrons largely hide the infrared lines.", "A separate calculation of its harmonic spectrum, by frozen waves, found no imaginary mode at its own wavevectors.", "The remaining notes are on the crystal's structure and ground state.", "Learned potentials relaxed some other structures of this formula and put them higher, and DFT didn't calculate them, so one may still be lower.", "In its magnetic order, a distortion shifts atoms by up to 0.01 Å, which is averaged out in the structure that is given."]}, "run_times": {"this_property": ["r²SCAN relaxation in a fixed cell, 6 runs (18 atoms, 360 k-points, spin-polarised): from 1.7 min (2 steps) to 3.2 min (4 steps) on 16 vCPUs (AMD EPYC), summing to 15 min.", "r²SCAN finite-difference Γ-point phonons with their ground state, 3 runs (18 atoms, 360 k-points, spin-polarised): 97 min to 1.9 h each on 16 vCPUs (AMD EPYC), summing to 5.4 h.", "Together these used 90 vCPU-hours."]}}